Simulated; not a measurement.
{"formula": "CaIn2F8", "space_group": "C2/m", "property": "spin–orbit splittings at the band edges", "method": {"name": "r²SCAN with spin–orbit coupling", "program": "dft", "known_error": "In our tests on 11 semiconductors with no atom heavier than tellurium, r²SCAN's split-off energies were typically 5% under the measured ones (in Carrier and Wei, arXiv:cond-mat/0403409), while its gaps are usually too narrow, and its spin splittings have had only one test against measurement (Sakano et al., arXiv:1205.3005)."}, "notes": ["The bands, and so the gap, were made self-consistent with spin–orbit coupling, with no atom moved.", "The crystal has an inversion, which with time reversal keeps every level twofold, so no band's spins are split.", "Coordinates of k are in the reciprocal axes of the conventional cell.", "The remaining notes are on the crystal's structure and ground state.", "The gap of a halide in r²SCAN is typically 25 to 35% too narrow, by our tests."], "structure": {"cell": {"a": 9.916, "b": 7.458, "c": 4.3, "beta": 100.94}, "sites": [["Ca", "2a", 0, 0, 0], ["In", "4i", 0.3533, 0, 0.692], ["F", "4i", 0.1506, 0, 0.6878], ["F", "4i", 0.4147, 0, 0.2319], ["F", "8j", 0.1298, 0.2347, 0.2342]], "relaxed_in": "r²SCAN", "starting_structure": "a calculated one from the Alexandria database"}, "values": {"r²SCAN_gap_without_the_coupling_eV": 4.59, "r²SCAN_gap_with_the_coupling_eV": 4.59, "valence_top_at": "zone-boundary point k = (0, 0, 0.5)", "conduction_bottom_at": "Γ", "valence_spin_splitting_meV": 0, "valence_spin_splitting_coefficient_α_eV_Å": 0, "conduction_spin_splitting_meV": 0, "conduction_spin_splitting_coefficient_α_eV_Å": 0}, "ground_state": {"method": "r²SCAN", "program": "dft", "energy_above_hull_meV_per_atom": 100, "magnetic_order": "none"}, "notes_on_the_results": {"notes": ["Without the coupling, neither edge is a threefold level that lies clear of the other bands, so no split-off energy is given.", "The remaining notes are on the crystal's structure and ground state.", "Another structure of this formula, one from Alexandria in space group C2/m too but with its atoms arranged differently, lies 67 meV per atom below the crystal."]}, "run_times": {"this_property": ["r²SCAN+SOC single point with band energies (11 atoms, 64 k-points, with a search for the band edges over many further k-points): 9 s on 16 vCPUs (AMD EPYC)."]}}